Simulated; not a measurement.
{"formula": "ZrTiPd2Cu2In2", "space_group": "P-4m2", "property": "orbital make-up of the electronic states", "method": {"name": "r²SCAN, with Löwdin's projections of the states", "program": "our DFT code", "known_error": "In our tests on 61 crystals, our DFT code and VASP agreed within 0.05 eV on a centre and 1 point on a share nine times in ten, but another choice of orbitals often changes a share by 10 to 60% of itself, and typically moves a centre by 0.1 eV, or by 0.3 for an early metal's d and 0.7 for a metal's p."}, "notes": ["Our DFT code projects the states on free atoms' orbitals, made orthogonal by Löwdin's method, and our own script averages over energy, so counts and shares are approximate.", "A shell's centre is the mean energy of the middle 80% of its filled states, over all its element's atoms, and its marks are the means around their 10% and 90% points. Its count includes its share of the bonds, so a formally empty shell has one too.", "Energies are from the Fermi level, and states are counted down to −12 eV, or −17 for Zr 4d, Ti 3d, In 5s and In 5p. A shell may have gaps between its marks, so its centre is a mean and needn't be a level. Weight in a distant band can pull a mark far out, and the centre too.", "Densities of states are of both spins, and are converged to about 5%, except beside narrow peaks and in dips. Those at the Fermi level are averaged over about 0.1 eV, so beside a steep edge they take in its tail.", "The rest of the states lies in shells that aren't named, such as most elements' outer s, or in no orbital, as between the atoms. Most metals' empty p shells aren't projected on, so their neighbours' counts and shares take in part of that weight.", "These states are calculated without spin–orbit coupling, which would split In 5p."], "values": {"filled_shells": {"Zr 4d": {"electrons_per_atom": 3.1, "centre_eV": -2.38, "lower_mark_eV": -5.5, "upper_mark_eV": -0.3}, "Ti 3d": {"electrons_per_atom": 2.9, "centre_eV": -1.81, "lower_mark_eV": -4.7, "upper_mark_eV": -0.2}, "Pd 4d": {"electrons_per_atom": 9.2, "centre_eV": -3.62, "lower_mark_eV": -4.8, "upper_mark_eV": -2.2}, "Cu 3d": {"electrons_per_atom": 9.7, "centre_eV": -3.2, "lower_mark_eV": -4.0, "upper_mark_eV": -2.3}, "In 5s": {"electrons_per_atom": 1.2, "centre_eV": -6.51, "lower_mark_eV": -8.2, "upper_mark_eV": -2.1}, "In 5p": {"electrons_per_atom": 2.7, "centre_eV": -3.04, "lower_mark_eV": -5.7, "upper_mark_eV": -0.6}}, "states_at_the_fermi_level_per_eV_per_atom": 0.42, "mean_states_per_eV_per_atom_in_ranges_from_the_fermi_level": {"−1.5 to 0 eV": 0.62, "−0.3 to 0 eV": 0.61, "0 to 0.3 eV": 0.28, "0 to 1.5 eV": 0.67}, "shares_at_the_fermi_level_percent": {"Ti 3d": 34, "Zr 4d": 25, "In 5p": 14, "Pd 4d": 10, "Cu 3d": 8, "In 5s": 1, "the rest": 8}, "states_at_the_fermi_level_per_eV_per_atom_of_its_element": {"Zr 4d": 0.85, "Ti 3d": 1.15, "Pd 4d": 0.16, "Cu 3d": 0.14, "In 5s": 0.014, "In 5p": 0.24}}, "structure": {"cell": {"a": 4.519, "c": 6.431}, "sites": [["Zr", "1a", 0, 0, 0], ["Ti", "1c", 0.5, 0.5, 0.5], ["Pd", "2g", 0, 0.5, 0.2605], ["Cu", "2g", 0, 0.5, 0.7349], ["In", "1b", 0.5, 0.5, 0], ["In", "1d", 0, 0, 0.5]], "relaxed_in": "r²SCAN", "starting_structure": "a calculated one from the Open Quantum Materials Database"}, "ground_state": {"method": "r²SCAN", "program": "our DFT code", "energy_above_hull_meV_per_atom": 11, "magnetic_order": "none"}, "notes_on_the_results": {"notes": ["Within 1.5 eV of the Fermi level the density of states, per eV and atom and averaged over about 0.1 eV, is highest (1.45) at +1.35 eV. Within 1.5 eV of the Fermi level it is lowest (0.20) at +0.30 eV."]}, "run_times": {"this_property": ["Our DFT code, r²SCAN single point with density of states (8 atoms, 384 k-points, 2,250-point k-mesh for the density of states): 28 s on 16 vCPUs (AMD EPYC)."]}}